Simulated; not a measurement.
{"formula": "Cs4MnSbCl12", "space_group": "P4/mmm", "property": "Mössbauer parameters", "of": {"nucleus": "121Sb"}, "method": {"name": "r²SCAN+rVV10", "program": "dft", "known_error": "In our tests its isomer shifts missed 16 measured ones by 0.5 mm/s on average, and its quadrupole couplings missed 83 measured ones of various elements, three of them Sb's, by 10% in the median."}, "notes": ["The parameters are for atoms at rest. Velocities are for the γ ray of 37.13 keV. They are calculated without the U, on the structure and in the magnetic order that r²SCAN+U+rVV10 gave. The coupling is eQVzz, for the ground level's tabulated quadrupole moment Q of −543 mb (Stone, IAEA, INDC(NDS)-0833, 2021).", "The hyperfine field rests on the calculated magnetic order, leaves out its orbital and dipolar parts, and isn't given as a value. At Sb in Pd₂MnSb it was 15% too large (Phys. Rev. C 13, OSTI 7362589).", "The isomer shift is against InSb, from the density at the nucleus by a straight line that is fitted to the measured shifts of 16 sites. In our tests that line put InSb itself at +0.47 mm/s, and not at zero. How well it ranks similar crystals hasn't been tested.", "Spin–orbit coupling is left out, which can move the gradients at and beside Sb. In our tests it moved some heavy elements' by next to nothing, and Bi's in Bi₂Se₃ by over half.", "The gradients are those of the magnetic state, whose order, uneven filling of the orbitals or slight distortion can give a site a gradient or an asymmetry that the structure's symmetry forbids.", "The remaining notes are on the crystal's structure and ground state.", "In our tests on five chlorides and bromides, the gap in r²SCAN with a U was up to 1.5 eV too narrow.", "r²SCAN+U+rVV10 can choose the wrong magnetic order, or give one to a crystal that really has none."], "caution": "The crystal's structure or ground state is in some doubt; see the notes after the results.", "values": {"sites": {"Sb": {"isomer_shift_mm_per_s": 3.67, "quadrupole_coupling_mm_per_s": 1.35, "Vzz_1e21_V_per_m2": -3.09, "asymmetry": 0, "Vzz_axis": "along c (towards a neighbouring Cl)", "contact_hyperfine_field_T": null}}}, "structure": {"cell": {"a": 7.315, "c": 9.98}, "sites": [["Cs", "4i", 0, 0.5, 0.2269], ["Mn", "1a", 0, 0, 0], ["Sb", "1d", 0.5, 0.5, 0.5], ["Cl", "2g", 0, 0, 0.2312], ["Cl", "2h", 0.5, 0.5, 0.2609], ["Cl", "4j", 0.238, 0.238, 0], ["Cl", "4k", 0.2669, 0.2669, 0.5]], "relaxed_in": "r²SCAN+U+rVV10 (U = 1.7 eV on Mn)", "starting_structure": "a guess, made by putting other elements into another crystal's structure, and relaxing or resizing it with learned potentials"}, "ground_state": {"method": "r²SCAN+U+rVV10", "program": "dft", "energy_above_hull_meV_per_atom": 0, "magnetic_order": "antiferromagnetic"}, "notes_on_the_results": {"notes": ["At Sb the calculation gives a contact hyperfine field of zero.", "By Löwdin's projections, Sb's valence shell holds 1.31 s and 2.17 p electrons, of which the p orbital along the axis of Vzz holds 0.73 electrons, and the two across it 0.72 each on average. These counts move charge from anions to cations, so they compare only between sites with like neighbours, and to about 0.03 electron. In our tests an imbalance of under 0.2 electron followed the gradient poorly. In a few test crystals an s electron was worth about −19 mm/s of shift, and a p electron +1.", "The remaining notes are on the crystal's structure and ground state.", "The spins lie 7.3 Å or more apart and hardly couple, so they would be paramagnetic at all but the lowest temperatures.", "The electrons with a U may settle in several states, and this is the lowest that a search found in this cell.", "The ground state's band edges weren't searched for again with spin–orbit coupling, so its gap with that may be too wide."]}, "run_times": {"this_property": ["r²SCAN+rVV10 single point, 3 runs (36 atoms, spin-polarised): from 79 s to 2.9 min (both of those: 5×5×5 k-mesh) on 16 vCPUs, summing to 6.2 min.", "r²SCAN+rVV10 single point with electric field gradients, 2 runs (36 atoms, spin-polarised): 91 s (96 k-points) and 2.3 min (54 k-points) on 16 vCPUs.", "Together these used 2.7 vCPU-hours."]}}